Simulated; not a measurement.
{"formula": "BaPdAs", "space_group": "P-6m2", "property": "a calculation that gave no result", "of": {"calculation": "a search for hops in a learned potential", "settings": {"ion": "As", "by": "vacancy"}}, "method": {"name": "a search for hops in a learned potential, for the crystal as relaxed in r²SCAN+rVV10", "program": "UPET 0.3.1, and the DFT code"}, "structure": {"cell": {"a": 4.339, "c": 4.744}, "sites": [["Ba", "1a", 0, 0, 0], ["Pd", "1d", "1/3", "2/3", 0.5], ["As", "1f", "2/3", "1/3", 0.5]], "relaxed_in": "r²SCAN+rVV10", "starting_structure": "a calculated one from the Materials Project"}, "ground_state": {"method": "r²SCAN+rVV10", "program": "dft", "energy_above_hull_meV_per_atom": 0, "magnetic_order": "none"}, "notes_on_the_results": {"notes": ["No barrier is given for As by vacancies, since the lowest path that was found between As's own sites needs a hop of 4.34 Å, while Pd's lie 2.51 Å from them, so that a cycle of jumps through those, which isn't tried, may be lower. So DFT had no sound path to calculate. The search ran in the learned potential PET-MAD, in a supercell of 54 atoms that repeats every 12.1 Å, with the crystal's lattice held. The vacancy and its saddles were then relaxed again in a cell of 324 atoms (20.4 Å), whose energies are given. Energies are counted from the vacancy's lowest form. The hops are one of 4.34 Å along a, with its saddle at 1.69 eV in the smaller cell; one of 4.74 Å along c, at 2.99 eV. A saddle that is given only for the smaller cell couldn't be followed into the larger. As the potential relaxes them, without DFT, the hops that it followed to a saddle cross the crystal in the ab plane at 1.69 eV, which fails a check and may be far off. That figure doesn't count as a value. Every barrier, place, length and energy here, but the perfect crystal's, comes from structures that the learned potential relaxed and DFT didn't. Within one search, any second potential only recalculates the energies, with no atom moved, and its figures aren't given here."]}, "run_times": {"this_calculation": ["The learned potential PET-MAD, relaxations and nudged elastic bands for a vacancy's hops, then single points of the smaller cell in PET-OMat (53 atoms, at least 2 paths, minima and saddles relaxed again with 323 atoms): 2.9 min on 16 vCPUs (AMD EPYC)."]}}